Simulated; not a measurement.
{"material": "amorphous Lu₀.₈Ti₀.₂O₁.₆ on Si", "family": "amorphous insulators on silicon, germanium and other cubic channels", "design": {"channel": "Si", "host": "Lu", "guest": "Ti", "share": 0.2, "nitrogen": 0}, "what": "one periodic stack of amorphous Lu₀.₈Ti₀.₂O₁.₆ and Si(001), with two interfaces", "formula": "Lu36Ti9O88Si88", "method": "A stack is periodic, with two abrupt interfaces on Si(001), and has no native oxide, interlayer, hydrogen or fixed charge. The insulator has just enough extra anions to take the electrons of the faces' cut bonds. The insulator was melted and quenched between the faces by the learned potential PET-MAD, with every mass set to 25 u, under restraints that keep the channel whole, its back bonds free of anions, the anions apart and the film unpolarised. Then r²SCAN relaxed it for up to about eight steps at one k-point, with the channel's inner planes held, and lined up the two sides by the potentials at their atoms. The insulator's edges are medians over 6 cells of the glass alone, which PET-MAD quenched and r²SCAN relaxed. They are from PBE0 with 1/ε∞ of exact exchange, in one snapshot of PET-MAD's zero-point and 300 K vibrations. The channel's edges are HSE06's at r²SCAN's lattice, with the valence edge raised as spin–orbit coupling raises r²SCAN's. The code is our DFT code, but for the channel's lattice and spin–orbit shift and the glass's ε∞, which are VASP's.", "check_against_measurements": {"summary": "This method failed its check, against internal photoemission from one group on 12 channels and photoemission from seven groups on silicon. Between channels, a change in the insulator's conduction edge over the channel's valence edge was 0.68 eV off (root mean square), where 0.5 was allowed and predicting no change gives 0.70. A change of insulator was 0.69 eV off for electrons, against 0.64, and 0.87 for holes, against 0.92. Without silica, both were about twice as far off as predicting no change. Against internal photoemission, the conduction edges of insulators other than silica lay 0.5 eV too low on silicon, on average, and 0.5 eV too high on germanium. Barriers for holes were 0.7 eV too high on average, and Al₂O₃'s and HfO₂'s on silicon 0.9 to 2.3 eV too high. Nine of the alloy channels weren't compared, SiGe among them. The channel's gap, which the barrier for electrons subtracts, is unchecked, as are the density, the permittivity and the bonds.", "properties": {}}, "caveats": ["The potential feels no long-range field, and it sets where the ions near the interface end up, and so the interface's dipole. Melting eight pairs again in r²SCAN moved their mean barriers by up to 0.7 eV, and the standard errors leave that out.", "A stack has a gap if r²SCAN gives it over 0.3 eV at its one k-point. The others are averaged in, and the mean is unsound if they are the majority.", "By our own rule, a cell is partly crystallised if its cations' strongest Bragg peak is over half a perfect crystal's. Glassy ones have 0.15 to 0.4 of it, and some lie between.", "The hybrid's gaps of these glasses can miss those of real films by about 2 eV either way. Silica's is 9.9 eV against a measured 8.9 (Afanas'ev and Stesmans, 2000)."], "against_photoemission": "This very pair wasn't compared. In the check's Lu₂O₃ on Si, the insulator's conduction edge over the channel's valence edge is 0.32 eV below one group's measured value, and the barrier for holes is 0.57 eV above what follows from that group's gap of the insulator. This design may miss by another amount.", "this_stack": {"electron_barrier_ev": 1.155, "hole_barrier_ev": 3.299, "r2scan_gap_at_one_k_point_ev": 0.913}, "mean_of_all_stacks": {"electron_barrier_ev": 1.556, "hole_barrier_ev": 2.899, "percent_with_a_gap": 90.0}, "partly_crystallised": false, "strongest_bragg_peak_of_the_cations": 0.256, "mean_atom_of_the_channel_faces": {"bonds_to_insulator_anions": 2.0, "bonds_to_insulator_cations": 0.0, "bonds_along_the_face": 0.0, "share_with_under_four_bonds": 0.0}, "largest_force_left_ev_angstrom": 0.45, "quench_ps": 14.4, "structure_from_learned_potential": {"lattice_angstrom": [[10.88, 0.0, 0.0], [0.0, 10.88, 0.0], [0.0, 0.0, 30.772]], "sites_fractional": [["Si", 0.9858, 0.9697, 0.4352], ["Si", 0.2601, 0.2598, 0.4433], ["Si", 0.9658, 0.46, 0.4431], ["Si", 0.2589, 0.7705, 0.4477], ["Si", 0.4723, 0.9718, 0.4502], ["Si", 0.765, 0.2459, 0.4481], ["Si", 0.4594, 0.4756, 0.4491], ["Si", 0.753, 0.7703, 0.4399], ["Si", 0.1189, 0.3685, 0.3985], ["Si", 0.3733, 0.117, 0.402], ["Si", 0.132, 0.8671, 0.3953], ["Si", 0.3606, 0.6186, 0.4021], ["Si", 0.6151, 0.3654, 0.4062], ["Si", 0.8719, 0.1201, 0.3971], ["Si", 0.611, 0.8767, 0.3978], ["Si", 0.8641, 0.6142, 0.4009], ["Si", 0.9974, 0.2453, 0.3533], ["Si", 0.25, 0.0013, 0.3535], ["Si", 0.9956, 0.7408, 0.355], ["Si", 0.2428, 0.4973, 0.3545], ["Si", 0.4986, 0.2444, 0.3567], ["Si", 0.7435, 0.9975, 0.3536], ["Si", 0.4916, 0.7423, 0.3554], ["Si", 0.7384, 0.4927, 0.3564], ["Si", 0.125, 0.125, 0.3094], ["Si", 0.375, 0.375, 0.3094], ["Si", 0.125, 0.625, 0.3094], ["Si", 0.375, 0.875, 0.3094], ["Si", 0.625, 0.125, 0.3094], ["Si", 0.875, 0.375, 0.3094], ["Si", 0.625, 0.625, 0.3094], ["Si", 0.875, 0.875, 0.3094], ["Si", 0.0, 0.0, 0.2652], ["Si", 0.25, 0.25, 0.2652], ["Si", 0.0, 0.5, 0.2652], ["Si", 0.25, 0.75, 0.2652], ["Si", 0.5, 0.0, 0.2652], ["Si", 0.75, 0.25, 0.2652], ["Si", 0.5, 0.5, 0.2652], ["Si", 0.75, 0.75, 0.2652], ["Si", 0.125, 0.375, 0.221], ["Si", 0.375, 0.125, 0.221], ["Si", 0.125, 0.875, 0.221], ["Si", 0.375, 0.625, 0.221], ["Si", 0.625, 0.375, 0.221], ["Si", 0.875, 0.125, 0.221], ["Si", 0.625, 0.875, 0.221], ["Si", 0.875, 0.625, 0.221], ["Si", 0.0, 0.25, 0.1768], ["Si", 0.25, 0.0, 0.1768], ["Si", 0.0, 0.75, 0.1768], ["Si", 0.25, 0.5, 0.1768], ["Si", 0.5, 0.25, 0.1768], ["Si", 0.75, 0.0, 0.1768], ["Si", 0.5, 0.75, 0.1768], ["Si", 0.75, 0.5, 0.1768], ["Si", 0.125, 0.125, 0.1326], ["Si", 0.375, 0.375, 0.1326], ["Si", 0.125, 0.625, 0.1326], ["Si", 0.375, 0.875, 0.1326], ["Si", 0.625, 0.125, 0.1326], ["Si", 0.875, 0.375, 0.1326], ["Si", 0.625, 0.625, 0.1326], ["Si", 0.875, 0.875, 0.1326], ["Si", 0.001, 0.996, 0.0879], ["Si", 0.2544, 0.2495, 0.0898], ["Si", 0.9972, 0.5019, 0.0887], ["Si", 0.2543, 0.7487, 0.0864], ["Si", 0.5008, 0.9968, 0.0894], ["Si", 0.7495, 0.254, 0.087], ["Si", 0.4994, 0.4996, 0.0872], ["Si", 0.7525, 0.7501, 0.0875], ["Si", 0.1304, 0.3785, 0.0484], ["Si", 0.3808, 0.1247, 0.046], ["Si", 0.1262, 0.8719, 0.0418], ["Si", 0.3827, 0.6255, 0.0407], ["Si", 0.6216, 0.378, 0.0405], ["Si", 0.876, 0.1234, 0.0451], ["Si", 0.6226, 0.8735, 0.0447], ["Si", 0.8767, 0.6251, 0.0417], ["Si", 0.0277, 0.2328, 0.0074], ["Si", 0.2383, 0.0212, 0.0031], ["Si", 0.0245, 0.7266, 0.9962], ["Si", 0.2355, 0.5122, 0.001], ["Si", 0.5182, 0.2261, 0.9986], ["Si", 0.7283, 0.0185, 0.003], ["Si", 0.5248, 0.7364, 0.995], ["Si", 0.7287, 0.523, 0.9971], ["Lu", 0.048, 0.8751, 0.8871], ["O", 0.6504, 0.834, 0.644], ["O", 0.3283, 0.2222, 0.8642], ["O", 0.2801, 0.9974, 0.9534], ["Lu", 0.712, 0.0544, 0.7565], ["Lu", 0.3671, 0.8854, 0.9017], ["Lu", 0.1713, 0.1533, 0.9166], ["O", 0.0863, 0.8024, 0.6069], ["O", 0.9565, 0.2942, 0.6237], ["Lu", 0.5375, 0.7092, 0.5254], ["O", 0.0572, 0.3348, 0.5512], ["O", 0.5624, 0.4621, 0.7488], ["O", 0.0211, 0.0, 0.4846], ["O", 0.6976, 0.7677, 0.4895], ["O", 0.7959, 0.3693, 0.5504], ["O", 0.9223, 0.8267, 0.5407], ["O", 0.3825, 0.9025, 0.6643], ["Lu", 0.2989, 0.0398, 0.8084], ["Lu", 0.0673, 0.4698, 0.6088], ["Lu", 0.897, 0.3523, 0.9102], ["O", 0.9965, 0.2893, 0.9606], ["O", 0.8494, 0.9095, 0.7498], ["O", 0.4562, 0.4941, 0.6637], ["O", 0.5426, 0.3526, 0.5691], ["O", 0.3234, 0.1595, 0.6619], ["O", 0.072, 0.2953, 0.8713], ["O", 0.2689, 0.4588, 0.9537], ["O", 0.6312, 0.1297, 0.9898], ["O", 0.6923, 0.9337, 0.5643], ["Lu", 0.7406, 0.7977, 0.706], ["O", 0.5157, 0.045, 0.8967], ["O", 0.6933, 0.4085, 0.6371], ["O", 0.1124, 0.4606, 0.6793], ["O", 0.8887, 0.6104, 0.7713], ["Ti", 0.4733, 0.2054, 0.8933], ["O", 0.9782, 0.1816, 0.7042], ["O", 0.99, 0.9469, 0.8223], ["O", 0.9273, 0.0936, 0.551], ["O", 0.9791, 0.7613, 0.9472], ["O", 0.3848, 0.8496, 0.4641], ["Lu", 0.9208, 0.3077, 0.7535], ["O", 0.4696, 0.7922, 0.9513], ["O", 0.7899, 0.4032, 0.7151], ["O", 0.7002, 0.0798, 0.6838], ["O", 0.1351, 0.0704, 0.6068], ["Lu", 0.0263, 0.0147, 0.7541], ["O", 0.0284, 0.7183, 0.8363], ["O", 0.8191, 0.8406, 0.8791], ["O", 0.8123, 0.1877, 0.8805], ["O", 0.3761, 0.1849, 0.5648], ["Lu", 0.8036, 0.7485, 0.5898], ["O", 0.6403, 0.6409, 0.9812], ["O", 0.3551, 0.3696, 0.4677], ["O", 0.5305, 0.0666, 0.6163], ["Lu", 0.798, 0.247, 0.662], ["O", 0.0612, 0.421, 0.7749], ["O", 0.3912, 0.844, 0.8285], ["O", 0.8636, 0.9312, 0.6303], ["O", 0.869, 0.3518, 0.4585], ["Lu", 0.854, 0.7911, 0.8112], ["O", 0.8722, 0.1471, 0.7858], ["O", 0.6807, 0.0558, 0.8264], ["Ti", 0.6779, 0.447, 0.5786], ["O", 0.1315, 0.6203, 0.9861], ["Lu", 0.9846, 0.1325, 0.8435], ["Lu", 0.2089, 0.3424, 0.8131], ["Lu", 0.4847, 0.7154, 0.6535], ["Lu", 0.3288, 0.0254, 0.6054], ["O", 0.7706, 0.9554, 0.959], ["O", 0.0102, 0.0559, 0.908], ["O", 0.4036, 0.6975, 0.7272], ["Lu", 0.8253, 0.6608, 0.9122], ["Ti", 0.2584, 0.7255, 0.5931], ["O", 0.1985, 0.5308, 0.8407], ["Lu", 0.9806, 0.5272, 0.8283], ["Ti", 0.4847, 0.2902, 0.7491], ["O", 0.186, 0.5914, 0.5681], ["O", 0.922, 0.7284, 0.6789], ["O", 0.6602, 0.6182, 0.5705], ["O", 0.2031, 0.2003, 0.4866], ["O", 0.2694, 0.6803, 0.653], ["O", 0.2191, 0.7534, 0.8916], ["O", 0.1766, 0.7458, 0.4898], ["Lu", 0.4211, 0.3092, 0.6268], ["Lu", 0.5028, 0.7901, 0.7749], ["O", 0.5297, 0.2763, 0.6922], ["O", 0.7438, 0.1625, 0.6004], ["Lu", 0.2928, 0.5255, 0.7075], ["Lu", 0.2483, 0.8194, 0.7069], ["Lu", 0.7176, 0.5293, 0.7879], ["O", 0.1383, 0.1348, 0.9923], ["O", 0.2376, 0.3525, 0.6111], ["Lu", 0.2495, 0.3173, 0.5375], ["O", 0.6433, 0.2458, 0.7738], ["O", 0.2186, 0.0004, 0.8705], ["Lu", 0.0801, 0.9589, 0.5509], ["O", 0.6774, 0.723, 0.7786], ["O", 0.4278, 0.7092, 0.5859], ["Ti", 0.6163, 0.4682, 0.691], ["O", 0.6504, 0.6277, 0.6892], ["O", 0.9281, 0.5979, 0.5865], ["O", 0.9799, 0.5311, 0.9001], ["O", 0.5221, 0.0239, 0.4959], ["Lu", 0.7249, 0.0053, 0.8952], ["O", 0.2115, 0.904, 0.7699], ["O", 0.5008, 0.5514, 0.4918], ["O", 0.7828, 0.4797, 0.9501], ["Lu", 0.1277, 0.209, 0.6536], ["Lu", 0.8135, 0.9753, 0.51], ["Ti", 0.9993, 0.8612, 0.6512], ["O", 0.1652, 0.657, 0.7436], ["Lu", 0.4865, 0.0584, 0.6894], ["Lu", 0.5714, 0.1552, 0.5461], ["O", 0.8268, 0.3724, 0.8192], ["Lu", 0.0033, 0.5814, 0.7177], ["O", 0.4599, 0.2569, 0.9509], ["O", 0.7879, 0.6044, 0.8491], ["O", 0.0907, 0.9358, 0.6928], ["Ti", 0.695, 0.0043, 0.6194], ["Ti", 0.7138, 0.2289, 0.8292], ["O", 0.022, 0.5193, 0.4857], ["O", 0.5787, 0.9192, 0.7338], ["Lu", 0.0346, 0.6602, 0.528], ["O", 0.4281, 0.1293, 0.7581], ["O", 0.7283, 0.1682, 0.4921], ["O", 0.5878, 0.2923, 0.8623], ["O", 0.1384, 0.1548, 0.7934], ["Lu", 0.2118, 0.7272, 0.8138], ["O", 0.2657, 0.88, 0.5649], ["O", 0.3353, 0.376, 0.7576], ["Lu", 0.1709, 0.5709, 0.9086], ["O", 0.8642, 0.8756, 0.4468], ["Ti", 0.9165, 0.2533, 0.5646]]}, "structure_after_r2scan": {"lattice_angstrom": [[10.88, 0.0, 0.0], [0.0, 10.88, 0.0], [0.0, 0.0, 30.772]], "sites_fractional": [["Si", 0.9886, 0.9728, 0.4323], ["Si", 0.2616, 0.2581, 0.4424], ["Si", 0.9698, 0.4713, 0.4411], ["Si", 0.2605, 0.7806, 0.447], ["Si", 0.4758, 0.9811, 0.4462], ["Si", 0.7738, 0.2533, 0.4451], ["Si", 0.4639, 0.4731, 0.4467], ["Si", 0.7565, 0.7765, 0.4386], ["Si", 0.1213, 0.3718, 0.399], ["Si", 0.3736, 0.1209, 0.3994], ["Si", 0.1326, 0.867, 0.3934], ["Si", 0.3627, 0.6216, 0.4032], ["Si", 0.6181, 0.3656, 0.4045], ["Si", 0.8762, 0.1242, 0.3954], ["Si", 0.6138, 0.8802, 0.3969], ["Si", 0.8646, 0.6198, 0.3996], ["Si", 0.0013, 0.2493, 0.3526], ["Si", 0.2506, 0.0021, 0.3524], ["Si", 0.9956, 0.7419, 0.3537], ["Si", 0.2457, 0.4993, 0.3547], ["Si", 0.4996, 0.2466, 0.3551], ["Si", 0.7462, 0.9995, 0.3529], ["Si", 0.4929, 0.7442, 0.3553], ["Si", 0.7401, 0.4943, 0.3557], ["Si", 0.125, 0.125, 0.3094], ["Si", 0.375, 0.375, 0.3094], ["Si", 0.125, 0.625, 0.3094], ["Si", 0.375, 0.875, 0.3094], ["Si", 0.625, 0.125, 0.3094], ["Si", 0.875, 0.375, 0.3094], ["Si", 0.625, 0.625, 0.3094], ["Si", 0.875, 0.875, 0.3094], ["Si", 0.0, 0.0, 0.2652], ["Si", 0.25, 0.25, 0.2652], ["Si", 0.0, 0.5, 0.2652], ["Si", 0.25, 0.75, 0.2652], ["Si", 0.5, 0.0, 0.2652], ["Si", 0.75, 0.25, 0.2652], ["Si", 0.5, 0.5, 0.2652], ["Si", 0.75, 0.75, 0.2652], ["Si", 0.125, 0.375, 0.221], ["Si", 0.375, 0.125, 0.221], ["Si", 0.125, 0.875, 0.221], ["Si", 0.375, 0.625, 0.221], ["Si", 0.625, 0.375, 0.221], ["Si", 0.875, 0.125, 0.221], ["Si", 0.625, 0.875, 0.221], ["Si", 0.875, 0.625, 0.221], ["Si", 0.0, 0.25, 0.1768], ["Si", 0.25, 0.0, 0.1768], ["Si", 0.0, 0.75, 0.1768], ["Si", 0.25, 0.5, 0.1768], ["Si", 0.5, 0.25, 0.1768], ["Si", 0.75, 0.0, 0.1768], ["Si", 0.5, 0.75, 0.1768], ["Si", 0.75, 0.5, 0.1768], ["Si", 0.125, 0.125, 0.1326], ["Si", 0.375, 0.375, 0.1326], ["Si", 0.125, 0.625, 0.1326], ["Si", 0.375, 0.875, 0.1326], ["Si", 0.625, 0.125, 0.1326], ["Si", 0.875, 0.375, 0.1326], ["Si", 0.625, 0.625, 0.1326], ["Si", 0.875, 0.875, 0.1326], ["Si", 0.9984, 0.9985, 0.088], ["Si", 0.2558, 0.2491, 0.0898], ["Si", 0.9982, 0.501, 0.0891], ["Si", 0.2555, 0.7471, 0.0867], ["Si", 0.5042, 0.9948, 0.0891], ["Si", 0.7467, 0.2555, 0.0864], ["Si", 0.5006, 0.4982, 0.086], ["Si", 0.7521, 0.7499, 0.0871], ["Si", 0.1333, 0.3808, 0.0485], ["Si", 0.384, 0.1239, 0.0465], ["Si", 0.1238, 0.8703, 0.0437], ["Si", 0.3867, 0.6279, 0.0396], ["Si", 0.6178, 0.3744, 0.0367], ["Si", 0.8738, 0.1278, 0.0444], ["Si", 0.6263, 0.8745, 0.0425], ["Si", 0.8749, 0.6209, 0.042], ["Si", 0.0318, 0.2336, 0.0085], ["Si", 0.241, 0.0158, 0.0064], ["Si", 0.0238, 0.7239, 0.9992], ["Si", 0.2388, 0.5142, 0.0009], ["Si", 0.5104, 0.2193, 0.9933], ["Si", 0.7298, 0.0232, 0.0013], ["Si", 0.5312, 0.7365, 0.9924], ["Si", 0.732, 0.5199, 0.9949], ["Lu", 0.0388, 0.8739, 0.8957], ["O", 0.6787, 0.8588, 0.6431], ["O", 0.4112, 0.259, 0.838], ["O", 0.2864, 0.9966, 0.9568], ["Lu", 0.7441, 0.0682, 0.7578], ["Lu", 0.3805, 0.909, 0.9026], ["Lu", 0.1982, 0.1776, 0.927], ["O", 0.1055, 0.8171, 0.602], ["O", 0.9972, 0.3122, 0.6277], ["Lu", 0.5603, 0.6894, 0.5263], ["O", 0.0821, 0.3489, 0.5522], ["O", 0.5955, 0.4822, 0.7459], ["O", 0.0304, 0.0033, 0.4812], ["O", 0.7008, 0.767, 0.4879], ["O", 0.8279, 0.3714, 0.5515], ["O", 0.9283, 0.8309, 0.542], ["O", 0.4172, 0.9205, 0.6628], ["Lu", 0.3384, 0.0744, 0.806], ["Lu", 0.1054, 0.4809, 0.61], ["Lu", 0.9232, 0.3574, 0.9086], ["O", 0.0176, 0.2857, 0.9594], ["O", 0.8777, 0.9184, 0.7515], ["O", 0.47, 0.5128, 0.6617], ["O", 0.5801, 0.3587, 0.5715], ["O", 0.3517, 0.1668, 0.6618], ["O", 0.114, 0.3033, 0.8732], ["O", 0.2716, 0.4661, 0.9524], ["O", 0.6259, 0.1252, 0.983], ["O", 0.7034, 0.9945, 0.5622], ["Lu", 0.762, 0.8083, 0.7067], ["O", 0.538, 0.0428, 0.8919], ["O", 0.7263, 0.4196, 0.6426], ["O", 0.1489, 0.4853, 0.6795], ["O", 0.9202, 0.6301, 0.7735], ["Ti", 0.491, 0.2022, 0.8871], ["O", 0.0162, 0.1882, 0.7057], ["O", 0.0663, 0.9458, 0.822], ["O", 0.9569, 0.1062, 0.5489], ["O", 0.9775, 0.7582, 0.9498], ["O", 0.3837, 0.8643, 0.4594], ["Lu", 0.9884, 0.3084, 0.7599], ["O", 0.4784, 0.7926, 0.9479], ["O", 0.8688, 0.4234, 0.7229], ["O", 0.7317, 0.1049, 0.688], ["O", 0.1697, 0.0887, 0.6003], ["Lu", 0.058, 0.0249, 0.7524], ["O", 0.0327, 0.7274, 0.8426], ["O", 0.8345, 0.8536, 0.8786], ["O", 0.8615, 0.1812, 0.8796], ["O", 0.4046, 0.1922, 0.5629], ["Lu", 0.8321, 0.7465, 0.5959], ["O", 0.6456, 0.6386, 0.9775], ["O", 0.3585, 0.3686, 0.465], ["O", 0.5635, 0.1057, 0.6197], ["Lu", 0.8443, 0.269, 0.6701], ["O", 0.1078, 0.45, 0.7744], ["O", 0.4001, 0.8676, 0.8267], ["O", 0.8916, 0.9455, 0.6274], ["O", 0.8719, 0.3636, 0.4558], ["Lu", 0.8652, 0.7929, 0.8115], ["O", 0.9093, 0.1493, 0.7896], ["O", 0.709, 0.0661, 0.8259], ["Ti", 0.7147, 0.448, 0.5824], ["O", 0.1361, 0.6251, 0.9867], ["Lu", 0.0397, 0.1338, 0.8457], ["Lu", 0.2506, 0.3694, 0.8164], ["Lu", 0.5093, 0.7387, 0.6516], ["Lu", 0.3614, 0.0358, 0.604], ["O", 0.7888, 0.9649, 0.9585], ["O", 0.0574, 0.0575, 0.909], ["O", 0.4316, 0.7184, 0.7243], ["Lu", 0.8308, 0.6559, 0.9115], ["Ti", 0.2813, 0.7389, 0.5912], ["O", 0.2204, 0.5493, 0.8449], ["Lu", 0.0142, 0.5392, 0.8293], ["Ti", 0.5152, 0.311, 0.752], ["O", 0.2103, 0.605, 0.5659], ["O", 0.9395, 0.739, 0.6751], ["O", 0.6908, 0.6178, 0.5718], ["O", 0.2142, 0.196, 0.487], ["O", 0.2911, 0.7049, 0.6506], ["O", 0.222, 0.7893, 0.8914], ["O", 0.1804, 0.7694, 0.4911], ["Lu", 0.4517, 0.3122, 0.626], ["Lu", 0.525, 0.8012, 0.7756], ["O", 0.5516, 0.2989, 0.6938], ["O", 0.8028, 0.1822, 0.6087], ["Lu", 0.3133, 0.548, 0.7117], ["Lu", 0.2757, 0.8408, 0.7049], ["Lu", 0.7578, 0.5207, 0.784], ["O", 0.143, 0.1324, 0.9973], ["O", 0.2678, 0.357, 0.6103], ["Lu", 0.2695, 0.3146, 0.5369], ["O", 0.6765, 0.2757, 0.7793], ["O", 0.2904, 0.0796, 0.8738], ["Lu", 0.109, 0.9684, 0.5462], ["O", 0.6997, 0.7243, 0.7744], ["O", 0.4534, 0.7202, 0.5847], ["Ti", 0.6203, 0.4879, 0.6867], ["O", 0.6734, 0.6443, 0.6822], ["O", 0.9543, 0.6004, 0.5891], ["O", 0.9966, 0.539, 0.9006], ["O", 0.5247, 0.0407, 0.4907], ["Lu", 0.7406, 0.0201, 0.8954], ["O", 0.2461, 0.9414, 0.7635], ["O", 0.5099, 0.5393, 0.491], ["O", 0.7942, 0.4775, 0.9482], ["Lu", 0.1614, 0.2114, 0.6523], ["Lu", 0.8367, 0.9873, 0.5104], ["Ti", 0.023, 0.872, 0.6487], ["O", 0.1838, 0.6894, 0.7429], ["Lu", 0.5195, 0.0765, 0.6905], ["Lu", 0.5933, 0.1579, 0.5403], ["O", 0.874, 0.3788, 0.8237], ["Lu", 0.0199, 0.587, 0.7175], ["O", 0.4394, 0.2398, 0.9453], ["O", 0.7958, 0.6114, 0.8474], ["O", 0.1164, 0.9529, 0.6883], ["Ti", 0.7269, 0.035, 0.6203], ["Ti", 0.7567, 0.2332, 0.8321], ["O", 0.0244, 0.5361, 0.4832], ["O", 0.6084, 0.9316, 0.7354], ["Lu", 0.0481, 0.668, 0.5285], ["O", 0.4689, 0.146, 0.7561], ["O", 0.7413, 0.1762, 0.4896], ["O", 0.6396, 0.2722, 0.8749], ["O", 0.1668, 0.1848, 0.7901], ["Lu", 0.2061, 0.7888, 0.8136], ["O", 0.2941, 0.893, 0.5638], ["O", 0.3688, 0.3997, 0.7577], ["Lu", 0.1851, 0.5981, 0.9103], ["O", 0.8658, 0.8832, 0.4461], ["Ti", 0.9475, 0.2601, 0.5694]]}, "definitions": "The barrier for holes is the channel's valence edge less the insulator's, and that for electrons is the insulator's conduction edge less the channel's. By our own rule, the glass's valence edge passes over one filled level for every 20 anions, which in oxides usually puts it 0.2 to 0.7 eV under the highest, and with nitrogen can put it further. Its conduction edge passes over up to as many empty levels that are spread over fewer than ten atoms.", "run_times": ["r²SCAN and HSE06 on the channel's crystal in our DFT code (8 atoms): 26 s on 16 vCPUs (Intel Xeon).", "melt, quench and vibrations of the glass with PET-MAD, 6 runs (104 atoms): 2,195 to 2,573 s each on 4 vCPUs (AMD EPYC).", "r²SCAN relaxation of the glass in our DFT code, 6 runs (104 atoms): 209 to 984 s each on 16 vCPUs (AMD EPYC, Intel Xeon).", "levels of the glass in our DFT code, once with HSE06 and twice with dielectric-dependent PBE0, 6 runs (104 atoms): 580 to 1,068 s each on 16 vCPUs (AMD EPYC, Intel Xeon).", "melt and quench of the insulator on the channel with PET-MAD, 10 runs (221 atoms): 484 to 1,333 s each on 16 vCPUs (AMD EPYC, Intel Xeon).", "r²SCAN relaxation of the stack in our DFT code, 10 runs (221 atoms): 164 to 284 s each on 16 vCPUs (AMD EPYC)."]}